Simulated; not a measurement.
{"formula": "Rb3SnBiSb2", "space_group": "Cm", "property": "band gap", "method": {"name": "HSE06, without phonons or spin–orbit coupling, but for the values that name the coupling", "program": "dft", "known_error": "In our tests on 27 semiconductors to which it gave under 1 eV, HSE06 missed the measured gap by 0.2 eV on average."}, "notes": ["HSE06's band edges were sought on its k-mesh, at points where the ground state's bands lie at or near their edges, and where its own levels pointed to a narrower gap. So a place that symmetry doesn't fix is usually taken from those bands, and is only rough.", "The change that spin–orbit coupling makes to the gap is from HSE06 made self-consistent with it.", "In our tests on 16 gaps under 4 eV, HSE06 with the coupling was 0.2 eV narrower than measured on average, and it can be 1 eV narrower in an ionic crystal.", "Coordinates of k are in the reciprocal axes of the conventional cell."], "caution": "Some of these results are doubtful; see the notes after them.", "values": {"band_gap_eV": 0.06, "gap_type": "indirect, but nearly direct", "valence_top_at": "near k = (0.01, 0.03, 0.5)", "conduction_bottom_at": "zone-boundary point k = (0, 0, 0.5)", "least_direct_gap_eV": 0.08, "least_direct_gap_at": "near k = (0, 0.02, 0.5)", "band_gap_with_spin_orbit_eV": 0.0}, "structure": {"cell": {"a": 18.241, "b": 4.398, "c": 7.243, "beta": 96.77}, "sites": [["Rb", "2a", 0, 0, 0], ["Rb", "2a", 0.2922, 0, 0.7532], ["Rb", "2a", 0.5873, 0, 0.4923], ["Sn", "2a", 0.3784, 0, 0.2373], ["Bi", "2a", 0.9163, 0, 0.5025], ["Sb", "2a", 0.219, 0, 0.2491], ["Sb", "2a", 0.6662, 0, 0.0089]], "relaxed_in": "r²SCAN+rVV10", "starting_structure": "a calculated one, made by putting other elements into a structure from the Materials Project or the Crystallography Open Database and relaxing it with the learned potential PET-OMat"}, "ground_state": {"method": "r²SCAN+rVV10", "program": "dft", "energy_above_hull_meV_per_atom": 28, "band_gap_eV": 0.0, "band_gap_with_spin_orbit_eV": 0.0, "magnetic_order": "none"}, "notes_on_the_results": {"notes": ["At their nearest, the two edges' k-points lie 0.05 Å⁻¹ apart.", "With the coupling, any gap is under 0.05 eV.", "The remaining notes are on the crystal's structure and ground state.", "The ground state's bands, in r²SCAN+rVV10, touch or overlap only slightly, and that functional can close a real gap."]}, "run_times": {"this_property": ["HSE06 single point with band energies, 15 runs (7 atoms): from 9 s (25 k-points, bands at 5 k-points) to 50 s (64 k-points, bands at 15 k-points) on 16 vCPUs, summing to 5.9 min.", "HSE06+SOC single point with band energies, 3 runs (7 atoms, 36 k-points): from 2.9 min (bands at 14 k-points) to 5.3 min (bands at 5 k-points) on 16 vCPUs, summing to 11 min.", "Together these used 4.6 vCPU-hours."]}}